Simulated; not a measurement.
{"formula": "Mg2PdH4", "space_group": "C2/c", "property": "relaxed structure and formation energy", "method": {"name": "r²SCAN", "program": "dft", "known_error": "On compounds other than oxides and halides in our tests, it missed measured formation enthalpies by 0.06 eV per atom and volumes by 1.6% on average. Its competing phases and elements may have used any of our builds. Put on one zero, their energies agreed within 0.13 meV per atom in nine of ten, but about one magnetic run in fifty ended in another state."}, "notes": ["A learned potential took the relaxation's first steps, and DFT finished it. No distortion of lower symmetry was looked for, except any that an order of spins or orbitals brings, so the crystal may be unstable against one.", "The hull is built from a list of measured and predicted phases of these elements, in the same method. Most of those were relaxed by a learned potential and then loosely by DFT, which in a few left the potential's cell as it was.", "In our tests the cohesive energies of 22 transition metals missed by 0.4 eV per atom on average, and a compound carries its elements' errors in proportion.", "The formation energy leaves out zero-point energy, which matters with so much hydrogen.", "A label such as Mg1 counts that element's sites, in the structure's order.", "The formation energy is relative to hcp Mg, fcc Pd (ferromagnetic in r²SCAN, unlike the real metal; the moments lower that metal by about 10 meV per Pd atom) and H₂ molecules.", "Our list of phases has no other structure of this formula, so none was compared.", "The gap in r²SCAN is typically 20 to 30% too narrow, by our tests."], "structure": {"cell": {"a": 15.144, "b": 6.547, "c": 6.758, "beta": 114.21}, "sites": [["Mg", "4e", 0, 0.0335, 0.25], ["Mg", "4e", 0, 0.5399, 0.25], ["Mg", "8f", 0.2341, 0.5066, 0.9197], ["Pd", "8f", 0.1223, 0.2739, 0.5711], ["H", "8f", 0.014, 0.1993, 0.5772], ["H", "8f", 0.123, 0.4714, 0.0515], ["H", "8f", 0.1381, 0.1354, 0.3757], ["H", "8f", 0.2213, 0.2067, 0.8077]], "relaxed_in": "r²SCAN", "before_relaxation": {"source": "a guess, made by putting other elements into another crystal's structure, and relaxing or resizing it with learned potentials", "space_group": "C2/c", "cell": {"a": 14.901, "b": 6.617, "c": 6.716, "beta": 113.46}, "sites": [["Mg", "4e", 0, 0.021, 0.25], ["Mg", "4e", 0, 0.5348, 0.25], ["Mg", "8f", 0.2373, 0.4997, 0.9292], ["Pd", "8f", 0.1206, 0.2731, 0.5709], ["H", "8f", 0.0073, 0.2042, 0.5608], ["H", "8f", 0.1259, 0.4745, 0.0611], ["H", "8f", 0.1358, 0.1379, 0.3701], ["H", "8f", 0.2177, 0.2077, 0.8104]]}}, "values": {"formation_energy_eV_per_atom": -0.29, "energy_above_hull_meV_per_atom": 28, "cohesive_energy_eV_per_atom": 2.7, "band_gap_eV": 2.04, "gap_is_direct": false, "least_direct_gap_eV": 2.4, "density_g_per_cm3": 3.46, "volume_Å3_per_atom": 10.91, "magnetic_order": "none", "dimensions_of_bonding": 3, "is_polar": false, "nearest_neighbours_Å": {"Pd–H": 1.67, "Mg–H": 1.98}, "neighbours": {"Mg1": "6 H (2 at 1.98, 2 at 2.02 and 2 at 2.39 Å)", "Mg2": "4 H (2 at 2.12 and 2 at 2.13 Å) [MgH₄, with angles of 73, 75, 108 and 176°]", "Mg3": "6 H at 2.04 to 2.37 Å", "Pd": "4 H at 1.67 to 1.74 Å [PdH₄ tetrahedron, angles 104 to 118°]", "H1": "1 Pd at 1.73 Å and 3 Mg (1 at 1.98, 1 at 2.13 and 1 at 2.39 Å)", "H2 and H4": "1 Pd at 1.67 to 1.74 Å and 3 Mg at 2.09 to 2.37 Å", "H3": "1 Pd at 1.70 Å and 2 Mg at 2.02 and 2.04 Å"}, "shortest_distances_of_other_pairs_Å": {"Mg–Pd": 2.71, "Mg–Mg": 3.23}, "lowest_mixture_of_other_formulas": [{"formula": "MgH2", "space_group": "P4_2/mnm", "share_of_atoms": 0.429, "formation_energy_eV_per_atom": -0.265, "structure_is_from": "the Materials Project"}, {"formula": "MgPd", "space_group": "Pm-3m", "share_of_atoms": 0.286, "formation_energy_eV_per_atom": -0.717, "structure_is_from": "the Materials Project"}, {"formula": "H2", "share_of_atoms": 0.286}], "energy_above_that_mixture_meV_per_atom": 28}, "notes_on_the_results": {"notes": ["Through its 6 H, Mg1 shares edges with 3 Mg and 2 Pd, and corners with 4 Mg (Mg–H–Mg 133 to 152°) and 2 Pd. Through its 4 H, Mg2 shares an edge with 1 Mg, and corners with 6 Mg (Mg–H–Mg 97 to 167°) and 4 Pd. Through its 6 H, Mg3 shares edges with 3 Mg and 2 Pd, and corners with 5 Mg (Mg–H–Mg 97 to 167°) and 2 Pd. Through its 4 H, Pd shares edges with 3 Mg, and corners with 5 Mg.", "No moments survive from a start with parallel spins.", "The band gap is indirect, from a point near k = (0.24, 0.36, −0.25) to a point near k = (1, 0.13, 0). The least direct gap lies at a point near k = (0.3, 0, 0.2). Here k is in the reciprocal axes of the conventional cell."]}, "run_times": {"relaxation_and_ground_state": ["The learned potential PET-MAD, first guess at the structure, which DFT may not use (28 atoms): 18 s on 4 vCPUs (Intel Xeon).", "r²SCAN single point, 2 runs (28 atoms): 8 s (32 k-points, spin-polarised) and 14 s (128 k-points) on 16 vCPUs (Intel Xeon).", "r²SCAN relaxation (28 atoms, 32 k-points, 7 steps): 10 s on 16 vCPUs (Intel Xeon).", "r²SCAN single point with band energies, 2 runs (28 atoms, 32 k-points): 13 s (bands at 62 k-points) and 14 s (bands at 87 k-points) on 16 vCPUs (Intel Xeon).", "r²SCAN single point with band energies (28 atoms, 32 k-points, bands at 10 k-points): 13 s on 4 vCPUs (Intel Xeon).", "Together these used 18 vCPU-minutes."]}}